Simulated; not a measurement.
{"formula": "In3Te", "space_group": "P4/mmm", "property": "optical response and colour of a metal", "method": {"name": "r²SCAN+rVV10", "program": "dft", "known_error": "In our tests on 21 metals, its reflectance near 633 nm missed the measured one by 4 percentage points in the median, but by 19 to 28 in copper, TiN and AuAl₂, and in an earlier test by 38 in VN."}, "notes": ["The spectrum is that of independent particles, without local fields or spin–orbit coupling. The free electrons' damping isn't calculated, but taken as 0.1 eV. The transitions between bands are smeared by 0.1 eV, and their lifetimes, which would smooth peaks and dips, are left out.", "A reflectance is a flat surface's at normal incidence, and the colour is that of its mirror reflection in daylight. They and ε are means over polarisations. The film is free-standing and has that mean ε, and the sunlight is AM1.5G. The sphere is far smaller than the wavelength, and a value for a range is a mean over photon energy. The dip is the lowest clear local minimum from 390 to 750 nm, and its place is only rough.", "The lowest plasmon is taken as the first energy at which ε₁ rises through zero with an ε₂ under 2, or under 5 if that zero is sharp. The strongest peak of energy loss can lie far higher. Over 8 eV ε₁ often grazes zero, so the plasmon can be many eV wide, and another zero could have counted. Its energy hasn't been tested against measurement."], "structure": {"cell": {"a": 3.963, "c": 7.123}, "sites": [["In", "1a", 0, 0, 0], ["In", "2h", 0.5, 0.5, 0.2549], ["Te", "1b", 0, 0, 0.5]], "relaxed_in": "r²SCAN+rVV10", "starting_structure": "a calculated one from the Alexandria database"}, "values": {"unscreened_plasma_energy_of_free_electrons_eV": 5.41, "least_unscreened_plasma_energy_over_polarisations_eV": 3.4, "polarisation_of_plasmon_and_onset": "across c", "lowest_plasmon_eV": 12.23, "interband_onset_eV": null, "reflectance_percent": {"450 nm": 69, "550 nm": 69, "633 nm": 72, "650 nm": 72}, "permittivity_at_633_nm": {"ε1": -19, "ε2": 35}, "dip_in_reflectance": {"wavelength_nm": 470, "reflectance_percent": 69}, "interband_ε2": {"0.5 eV": 15, "0.75 eV": 37, "1 eV": 62, "1.25 eV": 68, "1.5 eV": 47, "2 eV": 32, "3 eV": 15, "5 eV": 3.1}, "plasmonic_quality_−ε1/ε2_at_633_nm": 0.54, "colour_CIELAB": {"L*": 87, "a*": 1, "b*": 1, "C*": 1}, "sunlight_absorbed_by_an_opaque_piece_percent": 29, "daylight_through_a_10_nm_film_percent": 13, "width_of_hyperbolic_range_eV": 0.15, "absorption_of_a_small_sphere_in_water_um2_per_um3": {"400 to 700 nm": 9.5, "700 to 1350 nm": 2.7}, "mean_interband_ε2_from_800_to_2500_nm": 50}, "ground_state": {"method": "r²SCAN+rVV10", "program": "dft", "energy_above_hull_meV_per_atom": 127, "magnetic_order": "none"}, "notes_on_the_results": {"notes": ["The free electrons' plasma energy is 5.41 eV (6.2 across c and 3.4 along c). The plasmon is given for light polarised across c, where the crystal conducts best. With the transitions between bands, the lowest plasmon lies at 12.23 eV, where that polarisation's ε₁ rises through zero and ε₂, with the free electrons' part, is 0.35.", "Up to 8 eV, the mean ε₂ of the transitions between bands has a local peak of 74 at 1.2 eV. For light polarised across c, the ε₂ of the transitions between bands is already over 1 at 0.3 eV, the lowest energy that is looked at, so no onset is given. A clear window, in which it stays under 1 just above the plasmon, is looked for only where the plasmon lies under 5 eV.", "At 633 nm, depending on the polarisation, it reflects 71% across c and 76% along c, a contrast of 5 points.", "The absorption of a small sphere of it in water has no strong, clear peak between 0.5 and 5 eV, but rises to 99 μm² per μm³ by 5 eV. The sphere's plasmon needs ε₁ near −3.5 and a small ε₂.", "From 0.46 eV to 0.61 eV the crystal is hyperbolic: ε₁ is negative for one polarisation and positive for another, and in both larger in size than ε₂. The loss matters least at 0.51 eV, where ε is −84 + 46i across c and 34 + 18i along c. Its lower end is set by the positive ε₁, and just beyond it ε is 19 + 21i along c. Its upper end is set by the negative ε₁, and just beyond it ε is −39 + 40i across c."]}, "run_times": {"this_property": ["r²SCAN+rVV10 single point with independent-particle optics (4 atoms, 512 k-points, 62 bands, k·p interpolation between the k-points): 58 s on 4 vCPUs (Intel Xeon)."]}}